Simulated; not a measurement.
{"formula": "Rb2GdDyO4", "space_group": "P-3m1", "property": "effective masses", "method": {"name": "r²SCAN without spin–orbit coupling or phonons, as the bare bands' conductivity masses, averaged over each edge's carriers at 300 K", "program": "Our DFT code and BoltzTraP2 26.3.1", "known_error": "We have no test on magnets or on bands as narrow as its holes', whose masses depend strongly on the functional, and whose real carriers often hop as small polarons."}, "notes": ["A carrier's mass is the harmonic mean over directions.", "The distance to the next band is the least at one k-point, among the states within 0.1 eV of the edge.", "The masses are averaged over magnetic domains.", "Spin–orbit coupling on its heavy atoms can change the masses markedly.", "Real 4f levels, which are left out, can lie within the gap, and then take the place of a band edge.", "The moments are held in their order, which a real crystal may have lost at 300 K. Another order, even of nearly the same energy, can halve or double a heavy mass.", "Values are capped at 50 mₑ. A heavier mass is only rough, and the interpolation's noise can make it far too light.", "The remaining notes are on the crystal's structure and ground state.", "Dy is calculated as trivalent, with its 4f electrons held in the core, so their moment and levels are left out. Its PAW file is pslibrary's, regenerated with an added f projector that was set by agreement with VASP.", "The gap in r²SCAN is usually too narrow, but the 4f levels that are left out, above all Pr's and Tb's, can really lie inside a wide gap, and make the real one narrower still.", "r²SCAN can choose the wrong magnetic order, or give one to a crystal that really has none."], "structure": {"cell": {"a": 3.507, "c": 13.025}, "sites": [["Rb", "2d", "1/3", "2/3", 0.2514], ["Gd", "1a", 0, 0, 0], ["Dy", "1b", 0, 0, 0.5], ["O", "2d", "1/3", "2/3", 0.587], ["O", "2d", "1/3", "2/3", 0.9098]], "relaxed_in": "r²SCAN", "starting_structure": "a calculated one from the Open Quantum Materials Database"}, "values": {"electron_mass_mₑ": 0.74, "electron_masses_by_direction_mₑ": {"in the ab plane": 0.67, "along c": 0.93}, "electron_density_of_states_mass_mₑ": 1.5, "effective_density_of_conduction_states_at_300_K_per_cm3": 4.6e+19, "distance_to_the_next_conduction_band_of_its_spin_eV": 0.06, "hole_mass_mₑ": 4.1, "hole_masses_by_direction_mₑ": {"in the ab plane": 2.8, "along c": "over 50"}, "hole_density_of_states_mass_mₑ": 6.9, "effective_density_of_valence_states_at_300_K_per_cm3": 4.6e+20, "distance_to_the_next_valence_band_of_its_spin_eV": 0.0}, "ground_state": {"method": "r²SCAN", "program": "our DFT code", "energy_above_hull_meV_per_atom": 2, "magnetic_order_without_the_4f_moments_of_Dy": "antiferromagnetic"}, "notes_on_the_results": {"notes": ["Holes: 2.76 mₑ in the ab plane and over 330 along c, with a harmonic mean of 4.13. Their density-of-states mass, with all bands and valleys, is 6.94 mₑ. At the edge's own wavevector, the next band of its spin lies 0.07 eV lower. Among the states within 0.1 eV of the edge, that vertical distance falls to zero.", "The magnetic cell is twice as large as the crystal's primitive cell. That folds the bands, so the next band can be the same one, brought from another wavevector."]}, "run_times": {"this_property": ["Our DFT code, r²SCAN single point with band energies, 6 runs (16 atoms, 288 k-points, spin-polarised): from 22 s to 69 s (both of those: bands at 259 k-points) on 16 vCPUs, summing to 4.8 min.", "BoltzTraP2, band interpolation and Boltzmann transport (16 atoms, 20 bands, 625 irreducible k-points): 39 s on 4 vCPUs (Intel Xeon).", "Together these used 80 vCPU-minutes."]}}